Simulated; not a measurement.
{"formula": "AgSbCl6", "space_group": "C2/m", "property": "one free layer's structure and bands, and the energy to peel it off the crystal", "method": {"name": "r²SCAN+rVV10, with HSE06 for the gap that is marked so", "program": "dft", "known_error": "In our tests its exfoliation energies lay within the wide scatter of measurements for three crystals and 35% under the one measurement for a fourth, the gaps of 11 monolayers were on average a fifth narrower than tunnelling spectra give on a substrate (which itself narrows them), and the ionisation energies of three dichalcogenides were within 0.15 eV of the usual values on a substrate, so that with the narrow gaps their affinities came out 0.4 to 0.6 eV too large, while wide-gap BN's ionisation energy was 1.5 eV too small. Those tests were all without HSE06."}, "notes": ["Here k is in the reciprocal vectors of the layer's cell.", "The layer's other figures leave out spin–orbit coupling.", "The shortest contact between the crystal's layers is Cl–Cl.", "The layer was relaxed with about 14 Å of vacuum between its images, keeping its symmetry, and wasn't tested for distortions or unstable vibrations. Its cell is converged to about 0.3% by its stress, with any steps made between relaxations in fixed cells.", "The space group and the ground state are the bulk crystal's, as are the sizes of the errors in the later notes, though their warnings about the method hold for the layer too.", "The remaining notes are on the crystal's structure and ground state.", "r²SCAN+rVV10 puts Cu's and Ag's filled d levels too high, so such a compound's gap is typically 1 to 2 eV too narrow, and can close."], "caution": "Some of these results are doubtful; see the notes after them.", "structure": {"free_layer": {"layer_group_in_its_standard_setting": "cmmm", "cell": {"a": 6.345, "b": 6.345, "gamma": 107.49}, "columns": ["element", "x", "y", "height_Å"], "atoms": [["Ag", 0.0, 0.0, 0.0], ["Sb", 0.5, 0.5, 0.0], ["Cl", 0.273, 0.273, -1.714], ["Cl", 0.727, 0.727, -1.714], ["Cl", 0.2671, 0.7329, 0.0], ["Cl", 0.7329, 0.2671, 0.0], ["Cl", 0.273, 0.273, 1.714], ["Cl", 0.727, 0.727, 1.714]], "relaxed_in": "r²SCAN+rVV10"}, "bulk_crystal": {"cell": {"a": 6.429, "b": 10.663, "c": 6.267, "beta": 107.64}, "sites": [["Ag", "2a", 0, 0, 0], ["Sb", "2d", 0, 0.5, 0.5], ["Cl", "4i", 0.2593, 0, 0.7245], ["Cl", "8j", 0.2184, 0.3396, 0.7372]], "relaxed_in": "r²SCAN+rVV10", "starting_structure": "a calculated one from the Open Quantum Materials Database"}}, "values": {"exfoliation_energy_meV_per_Å2": 13.2, "exfoliation_energy_meV_per_atom": 63, "layer_band_gap_eV": 1.28, "layer_gap_is_direct": null, "layer_least_direct_gap_eV": 1.28, "layer_least_direct_gap_at": "a point near k = (0.25, −0.25)", "layer_band_gap_hse06_eV": 2.22, "layer_band_gap_with_spin_orbit_eV": 1.27, "layer_ionisation_energy_eV": 6.97, "layer_electron_affinity_eV": 5.69, "layer_magnetic_order": "none", "layer_thickness_between_outermost_nuclei_Å": 3.43, "layer_strain_when_freed_percent": {"least": -1.4, "greatest": 1.4}, "layer_spacing_in_the_crystal_Å": 5.33, "shortest_contact_between_layers_Å": 3.63}, "ground_state": {"method": "r²SCAN+rVV10", "program": "dft", "energy_above_hull_meV_per_atom": 17, "magnetic_order": "none"}, "notes_on_the_results": {"notes": ["The layer's gap comes out indirect, with its valence top at k = (0.5, −0.5) and its conduction bottom at a point near k = (0.25, −0.24), but by under 0.1 eV, too little for the method to settle.", "In HSE06, by the DFT code, at the same positions and without spin–orbit coupling, the layer's gap is 2.22 eV, direct or nearly so. The crystal's gap in HSE06 is 2.02 eV.", "In the DFT code's r²SCAN+rVV10, the layer's gap is 1.27 eV with spin–orbit coupling and 1.28 eV without.", "The remaining notes are on the crystal's structure and ground state.", "The crystal lies 17 meV per atom above another structure of this formula, one built by analogy with a form of NaSbCl₆, in space group P4_2/m."]}, "run_times": {"this_property": ["r²SCAN+rVV10 single point, 9 runs (8 atoms): from 9 s (80 k-points) to 21 s (12 k-points, cell with vacuum) on 4 vCPUs (Intel Xeon), summing to 2.3 min.", "r²SCAN+rVV10 relaxation in a fixed cell, 5 runs (8 atoms, 16 k-points, cell with vacuum): from 7 s to 15 s (both of those: 4 steps) on 16 vCPUs, summing to 52 s.", "r²SCAN+rVV10 single point with band energies, 4 runs (8 atoms, 16 k-points, cell with vacuum): from 13 s to 15 s (both of those: bands at 36 k-points) on 16 vCPUs (Intel Xeon), summing to 58 s.", "r²SCAN+rVV10 single point with band energies, 2 runs (8 atoms, 16 k-points, bands at 15 k-points, cell with vacuum): 23 to 33 s each on 4 vCPUs (Intel Xeon).", "HSE06 single point with band energies (8 atoms, 16 k-points, bands at 1 k-point, cell with vacuum): 18 s on 32 vCPUs (Intel Xeon).", "HSE06 single point with band energies (8 atoms, 84 k-points, bands at 7 k-points): 17 s on 16 vCPUs (Intel Xeon).", "r²SCAN+rVV10+SOC single point with band energies (8 atoms, 12 k-points, bands at 13 k-points, cell with vacuum): 10 s on 16 vCPUs (Intel Xeon).", "Together these used 59 vCPU-minutes."]}}